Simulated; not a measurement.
{"formula": "K3Tl2AgCl6", "space_group": "C2/m", "property": "band gap", "method": {"name": "HSE06, without phonons or spin–orbit coupling, but for the values that name the coupling", "program": "dft", "known_error": "In our tests on ten halides of Tl or Pb, HSE06 without spin–orbit coupling missed the measured gap by 0.3 eV on average, either way."}, "notes": ["HSE06's band edges were sought on its k-mesh, at points where the ground state's bands lie at or near their edges, and where its own levels pointed to a narrower gap. So a place that symmetry doesn't fix is usually taken from those bands, and is only rough.", "The change that spin–orbit coupling makes to the gap is from HSE06 made self-consistent with it.", "In our tests on five halides of Tl or Pb, HSE06's gap with the coupling was 0.4 to 1.0 eV narrower than the measured one.", "Coordinates of k are in the reciprocal axes of the conventional cell."], "values": {"band_gap_eV": 4.67, "gap_type": "indirect, but nearly direct", "valence_top_at": "near k = (0.52, 0, −0.05)", "conduction_bottom_at": "zone-boundary point k = (0, 0, 0.5)", "least_direct_gap_eV": 4.69, "least_direct_gap_at": "zone-boundary point k = (0, 0, 0.5)", "band_gap_with_spin_orbit_eV": 4.49, "least_direct_gap_with_spin_orbit_eV": 4.51}, "structure": {"cell": {"a": 7.623, "b": 13.185, "c": 7.4, "beta": 110.04}, "sites": [["K", "2a", 0, 0, 0], ["K", "4g", 0, 0.3276, 0], ["Tl", "4h", 0, 0.1652, 0.5], ["Ag", "2d", 0, 0.5, 0.5], ["Cl", "4i", 0.282, 0, 0.7383], ["Cl", "8j", 0.2641, 0.1544, 0.255]], "relaxed_in": "r²SCAN+rVV10", "starting_structure": "a calculated one from the Alexandria database"}, "ground_state": {"method": "r²SCAN+rVV10", "program": "dft", "energy_above_hull_meV_per_atom": 47, "band_gap_eV": 3.9, "band_gap_with_spin_orbit_eV": 3.69, "magnetic_order": "none"}, "run_times": {"this_property": ["HSE06 single point with band energies, 2 runs (12 atoms): 14 s (18 k-points, bands at 1 k-point) and 26 s (20 k-points, bands at 5 k-points) on 16 vCPUs (Intel Xeon).", "HSE06+SOC single point with band energies (12 atoms, 18 k-points, bands at 1 k-point): 98 s on 16 vCPUs (Intel Xeon).", "Together these used 37 vCPU-minutes."]}}